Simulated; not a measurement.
{"formula": "Y2FeAlO6", "space_group": "P2_1/c", "property": "magnetic ordering temperature, exchange couplings and magnons", "method": {"name": "r²SCAN+U (U = 2.5 eV on Fe) fit to collinear orders' energies, with a classical Monte Carlo", "program": "The DFT code and UppASD 6.0.2", "known_error": "On oxides and fluorides with a U it was mostly too low, and came within a quarter of the measured ordering temperature for 7 of 9 in our first test but only 1 of 11 in a second, where it gave 0.1 to 2 times the measured one, and it was far too high for a ferromagnetic iodide."}, "notes": ["These values belong to the calculated collinear order, which may well not be the real one, and another order would have others.", "The couplings are from the energies of collinear orders, with the relaxed crystal held. 18 runs were made, in cells of up to 40 atoms. The k-meshes have 24 to 48 points.", "The model leaves out anisotropy, which can hold a collinear order against a small gain.", "The Curie–Weiss temperature is much rougher than an ordering temperature, and can have the wrong sign where couplings compete.", "A coupling's neighbours are the number of such pairs that an atom of its first site has, on average.", "With the same couplings, quantum spins S would have mean-field and Curie–Weiss temperatures (S + 1)/S times as large as these classical ones.", "With a U the couplings and magnons may still be too strong. Classical spins order too low, which can hide that in the temperature.", "The remaining notes are on the crystal's structure and ground state.", "In our tests on oxides, the gap in r²SCAN with a U missed measured ones by 0.5 eV on average, and was about as often too wide as too narrow.", "r²SCAN+U can choose the wrong magnetic order, or give one to a crystal that really has none."], "caution": "Some of these results are doubtful; see the notes after them.", "values": {"neel_temperature_K": null, "mean_field_temperature_K": null, "curie_weiss_temperature_K": -40, "model_keeps_the_order": false, "magnon_bandwidth_meV": null, "mean_spins_with_what_they_induce_μB": {"Fe": 5.0}, "chief_couplings": [{"pair": "Fe–Fe", "distance_Å": 5.24, "neighbours": 2, "spins": "opposed", "J_meV": -0.4}, {"pair": "Fe–Fe", "distance_Å": 5.33, "neighbours": 8, "spins": "half opposed", "J_meV": -0.79}, {"pair": "Fe–Fe", "distance_Å": 5.48, "neighbours": 2, "spins": "opposed", "J_meV": -1.63}, {"pair": "Fe–Fe", "distance_Å": 7.51, "neighbours": 2, "spins": "parallel", "J_meV": -0.01}]}, "structure": {"cell": {"a": 5.236, "b": 5.484, "c": 9.151, "beta": 124.89}, "sites": [["Y", "4e", 0.2339, 0.0634, 0.7498], ["Fe", "2a", 0, 0, 0], ["Al", "2d", 0.5, 0, 0.5], ["O", "4e", 0.1544, 0.1923, 0.4491], ["O", "4e", 0.2566, 0.7065, 0.4466], ["O", "4e", 0.3578, 0.0323, 0.2576]], "relaxed_in": "r²SCAN+U (U = 2.5 eV on Fe)", "starting_structure": "a guess, made by putting other elements into another crystal's structure, and relaxing or resizing it with learned potentials"}, "ground_state": {"method": "r²SCAN+U", "program": "dft", "energy_above_hull_meV_per_atom": 16, "magnetic_order": "antiferromagnetic"}, "notes_on_the_results": {"notes": ["They are fitted to E = −Σ J e·e over pairs of unit vectors, so a positive J favours parallel spins. There are 7 couplings, out to 9.2 Å, which take in those of longer bonds. Of the couplings, 2 are too small to tell from none, and taken as none. The fit has no separate term for one bond within that reach. The fit misses the energies by 0.01 meV per spin, where those energies span 7.3 meV per spin.", "All of one atom's couplings add up to: Fe +4.03 meV. In such a sum each counts as positive where it favours this order. In the model, parallel spins lie 7.2 meV per spin above this order, with the structure held.", "Cooled in UppASD, the model ends in another collinear order, 0.03 meV per spin below this order. That gain is 1.4% of the cooled state's energy. In that state the Fe–Fe pairs at 5.33 Å that are opposed in this order have a mean cosine of 0.00, and the Fe–Fe pairs at 5.33 Å that are parallel in this order have a mean cosine of 0.00.", "In a classical Monte Carlo (UppASD) the cooled state orders at 5.3 K, against 16 K in mean field. Since that state isn't the collinear order that was calculated, neither of its temperatures is given as a value. In one direction its order has next to no stiffness, since its layers or chains are hardly coupled or since couplings cancel, and a lone layer or chain of such spins never quite orders. So the Monte Carlo's figure is only an estimate: the temperature at which the order spreads across the finite sample that was simulated, or across one of its layers. Whether and where the real crystal orders would depend on its anisotropy and on quantum fluctuations, which are left out."]}, "run_times": {"this_property": ["r²SCAN+U single point, 17 runs (spin-polarised): from 7 s (20 atoms, 48 k-points) to 27 s (40 atoms, 3×3×3 k-mesh) on 16 vCPUs (AMD EPYC), summing to 4.6 min.", "r²SCAN+U single point (20 atoms, 48 k-points, spin-polarised): 29 s on 4 vCPUs (AMD EPYC).", "UppASD, classical Heisenberg Monte Carlo temperature scan with the model's ground state (4 spins and 28 couplings per cell, supercells of some thousands of spins): 42 s on 16 vCPUs (AMD EPYC).", "Together these used 86 vCPU-minutes."]}}